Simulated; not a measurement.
{"formula": "Zn8Se7S", "space_group": "F-43m", "property": "point defect", "of": {"defect": "interstitial S"}, "method": {"name": "HSE06 supercell at one k-point, with the atoms relaxed from where r²SCAN left them after a search in PBEsol, and corrected for its size, with r²SCAN's changes of energy in a larger supercell of 128 atoms", "program": "VASP 6.6.1, with our DFT code for the band gap and the permittivities, and pydefect 0.10.1 for the correction", "known_error": "This sort of defect wasn't checked systematically, but donors' levels deeper than 0.1 eV were 0.3 eV from measured ones on average, and anion vacancies' 0.5 eV; those tests had no larger supercell and no relaxation in the hybrid."}, "notes": ["Each charge's spin was chosen in PBEsol, at a k-point that splits degenerate levels, so a higher one may be the true one. Only its likeliest places were calculated, so a lower one may have been missed. Only the nearest neighbours are listed, so longer bonds may be left out.", "The remaining notes are on the crystal's structure and ground state.", "The gap in r²SCAN is typically 20 to 30% too narrow, by our tests."], "caution": "Some of these results are doubtful; see the notes after them.", "structure": {"cell": {"a": 11.264}, "sites": [["Zn", "16e", 0.1252, 0.1252, 0.1252], ["Zn", "16e", 0.6216, 0.6216, 0.6216], ["Se", "4a", 0, 0, 0], ["Se", "24g", 0.5006, 0.25, 0.25], ["S", "4b", 0.5, 0.5, 0.5]], "relaxed_in": "r²SCAN", "starting_structure": "an ordered model of a disordered alloy, made by putting other elements into a structure from the Materials Project or the Crystallography Open Database and relaxing it with the learned potential PET-OMat"}, "values": {"host_band_gap_eV": 2.46, "stable_charges": [1, 0], "transition_levels": [{"charges": "+1/0", "above_valence_band_eV": 0.25, "below_conduction_band_eV": 2.21}], "capture_of_a_carrier": {"charge_before": 1, "captures": "electron", "zero_phonon_line_eV": 2.21, "relaxation_energy_eV": 0.43, "mean_phonon_energy_meV": 37, "huang_rhys_factor": 11.7, "classical_barrier_to_nonradiative_capture_eV": 1.83, "emission_peak_if_radiative_eV": 1.78, "emission_width_at_300_K_eV": 0.38}}, "ground_state": {"method": "r²SCAN", "program": "our DFT code", "energy_above_hull_meV_per_atom": 5, "magnetic_order": "none"}, "notes_on_the_results": {"notes": ["Charges from +2 to −2 were calculated, in a supercell of 64 atoms whose images lie 11.3 Å apart. There, at one mean-value k-point, away from Γ, VASP relaxed 41 defect structures with PBEsol, and then, with r²SCAN, the best at each charge that the defect held. A relaxation stops, often at its first step in the second functional, once it is predicted to gain under 4 meV more in the first or 8 meV in the second, and that gain is counted. One that runs out of steps may have up to 50 meV left. The size correction (after Kumagai and Oba) uses a static permittivity of 9.4.", "VASP then relaxed the perfect cell and five of the defect's structures in HSE06, on the same lattice. The perfect cell's atoms moved by up to 0.01 Å, which gained 0.00 eV, and the defect's structures were given the same moves beforehand. The valence-band top is the perfect cell's highest level, moved by r²SCAN's step from its k-point to the true top. The gap of 2.46 eV is HSE06's by our DFT code on r²SCAN's structure, less the 0.01 eV by which relaxing narrowed it at the cell's k-point.", "With r²SCAN, VASP also relaxed the states that are stable or nearly so in a larger supercell, of 128 atoms whose images lie 15.9 Å apart, and corrected them likewise. That changed their energies by −0.01 eV at +1, +0.06 eV at 0 and +0.06 eV at −2. HSE06 wasn't run in that cell, and its energies at those charges are given the same changes.", "As the Fermi level rises through the gap, the defect's charge goes from +1 to 0. (+1/0) lies 0.25 eV above the valence-band top and 2.21 eV below the conduction-band bottom. No negative state was found to be stable in the gap (though the crossing (0/−2) lies only 0.28 eV inside the conduction band).", "Counting from the valence-band top, the study from r²SCAN's energies, in HSE06's gap of 2.47 eV on r²SCAN's structure, has (+1/0) at 0.31 eV.", "At a charge of 0, it has 1 S at 2.04 Å and 2 Zn at 2.30 to 2.34 Å, and one S atom has moved 1.1 Å away from it. At a charge of +1, with one unpaired electron and 69% of the atoms' spin on two S, it has 1 S at 1.97 Å and 1 Zn at 2.39 Å, and one S atom has moved 0.9 Å away from it.", "At a charge of +2 it can rearrange, but the best such structure that was found misses being stable by 0.55 eV where it comes nearest: it has 1 Se at 2.11 Å and 1 Zn at 2.49 Å.", "The defect's own relaxation in HSE06 gained 0.05 eV at +2, 0.04 eV at +1, 0.02 eV at 0, 0.02 eV at −1 and 0.01 eV at −2.", "At a charge of +1 the defect can capture an electron from the conduction-band bottom, which frees 2.21 eV. The atoms then move, by 3.1 amu^½ Å in mass-weighted distance, and give 0.43 eV to phonons, so the emission peaks at 1.78 eV. Of that relaxation, 0.09 eV is the correction for the cell's size, mostly for the ions' polarisation beyond it. The motion and its forces are only those within the cell. By the forces that set off that motion, the phonons' mean energy is 37 meV, and so the Huang–Rhys factor is 12. That makes the band 0.30 eV wide at half its height in the cold, and 0.38 eV at 300 K. The two states' parabolas cross 1.8 eV up, which is the classical barrier to capture without light. Any error in HSE06's gap passes into these energies. Stiff modes rule the phonons' mean energy, so the Huang–Rhys factor is a lower bound. In our one test, HSE06 put the emission of C in GaN 0.6 eV too low.", "HSE06 often makes so wide a gap too narrow, by a few tenths of an eV or, in the widest, by over 2 eV, so levels may lie further from one edge or both than is given, and one just inside the true gap may be missed."]}, "run_times": {"this_property": ["Our DFT code, r²SCAN single point (16 atoms, 3×3×3 k-mesh): 11 s on 4 vCPUs (AMD EPYC).", "Our DFT code, HSE06 single point with band energies (16 atoms, 3×3×3 k-mesh, bands at 1 k-point): 40 s on 16 vCPUs (AMD EPYC).", "Our DFT code, r²SCAN single point with band energies (16 atoms, 4×4×4 k-mesh, bands at 4 k-points): 17 s on 4 vCPUs (AMD EPYC).", "Our DFT code, r²SCAN DFPT Γ-point phonons, permittivity and Born charges with their ground state (16 atoms, 4×4×4 k-mesh, further k-points of its own for the field's response): 63 s on 16 vCPUs (AMD EPYC).", "pydefect, finite-size charge corrections, 39 runs: 1 to 4 s each on 4 vCPUs, summing to 90 s.", "Its runs, timed or not, include those on the perfect crystal, and the semilocal search for the defect's structures."]}}